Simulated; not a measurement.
{"material": "amorphous SiO₂/largely crystalline HfO₂ with an oxide layer of 50% B and 50% Mg", "family": "dipole layers between amorphous silica and largely crystalline hafnia", "design": {"dopant": "Mg", "codopant": "B", "share": 50}, "added_cations_1e14_per_cm2": {"B": 3.63, "Mg": 3.63}, "method": "Learned potentials made this structure. NEP89 quenched the two films, and PET-MAD relaxed them, and then, with every mass set to 25 u, melted the middle of the stack at 5000 K, held it at 3200 K for 4.5 ps, cooled it to 1400 K in 9 ps and then to 100 K, and relaxed it. r²SCAN at 500 eV (PAW, Γ point, dipole correction) then relaxed it for up to 12 steps, towards 0.12 eV/Å. Atoms tagged 0 stayed where the potentials put them, and those tagged 2 moved as one body. The undoped stacks' and crystalline oxides' values were calculated beforehand in the DFT code, with the same PAW files. A threshold shift is the vacuum step of a blank, which is the same stack with a layer of HfO₂, less this stack's.", "check_against_measurements": "This method missed its check: for six elements, differences between mean shifts were 0.32 V off, where 0.25 was allowed and predicting no change gives 0.44. That supports a large change's direction, and not its size. The other quantities are unchecked.", "limits": "There is no silicon channel, gate metal or fixed charge, and the layer was put at the interface by hand. The potentials have no explicit long-range electrostatics. PET-MAD's energies favour large dipoles more than r²SCAN's do, so it probably exaggerates differences between layers. The slab's free faces can set its gap. The melt's height is fixed by an assumed volume for each oxide, which the added thickness mostly repeats.", "note": "This is one small glass. Its step scatters from glass to glass by 0.6 to 1.2 V, depending on the layer, so only the mean of many is a prediction. A state's shares are as the DFT code divides it among the atoms, and another division would give other shares.", "zero_of_the_shifts": "The blank only adds HfO₂ to HfO₂, which should shift nothing, yet its vacuum step lies 0.26 ± 0.05 V from that of the stack with no layer, for an unknown cause. So the zero of these shifts is unsure by about that much, and those from the blank were mostly more negative than the measured ones. This layer's mean shift is negative from the blank and positive from the stack with no layer, so the calculation doesn't show which way it moves a threshold.", "threshold_shift_of_all_cells_V": {"mean": -0.23, "standard_error": 0.079, "cells": 127, "mean_from_the_stack_with_no_layer": 0.039}, "r2SCAN": {"vacuum_step_hafnia_less_silica_eV": -0.95, "slab_gap_eV": 4.453, "highest_filled_state_shares": {"O": 0.94, "Si": 0.01, "Hf": 0.02, "Mg": 0.01, "B": 0.02}, "lowest_empty_state_shares": {"O": 0.39, "Si": 0.0, "Hf": 0.6, "Mg": 0.0, "B": 0.0}, "threshold_shift_V": 0.216, "largest_force_left_eV_per_angstrom": 0.06, "dopants": {"B": {"effective_coordination_number": 2.9, "oxygen_bond_angstrom": 1.368, "share_of_its_oxygens_on_Si": 0.18, "share_of_its_oxygens_on_Hf": 0.55}, "Mg": {"effective_coordination_number": 4.26, "oxygen_bond_angstrom": 2.007, "share_of_its_oxygens_on_Si": 0.33, "share_of_its_oxygens_on_Hf": 0.67}}, "Si_O_Si_bridges": 43, "oxygens_on_one_Si": 11, "O_O_bonds": 0}, "structure_from_the_learned_potentials": {"cell_angstrom": [10.5, 10.5, 28.0], "elements": "O O Si O O O O O O O Si O O O Si Si O O Si Si O O Si Si O O Si O Si Si O Si Si Si Si Si O Si Si O Si O Si O O O O O Si O O O O O O Si O O O O O O O Si O O Si O O O O O O Hf Hf Hf O O O Hf O O O O O Hf O O O Hf Hf Hf O O O Hf O O O O O Hf O O O O O O O Hf O O O O Hf O Hf O O Hf Hf O O O Hf O O O O O Hf O Hf Hf Hf Hf O Hf O O O Hf O Hf O O Mg O B O O O B Mg B Mg O O O Mg O B", "tags": "101000101101001011110110100000111000111111111010111100001000001000010111221122212111221111121222212112122121221211111212211122222221111211122221111111111111111111", "positions_angstrom": [[8.51, 8.973, 9.937], [10.096, 2.97, 5.996], [1.079, 9.762, 11.176], [10.276, 7.886, 8.119], [8.275, 9.634, 7.476], [0.673, 5.413, 7.237], [8.61, 5.0, 10.244], [6.567, 9.819, 5.331], [1.132, 6.28, 9.704], [8.275, 3.162, 15.601], [7.968, 6.648, 6.345], [4.912, 4.243, 16.544], [10.433, 0.871, 7.54], [6.603, 4.826, 8.337], [6.341, 7.361, 11.793], [10.237, 1.318, 5.986], [6.567, 5.894, 16.771], [8.053, 3.223, 12.884], [7.178, 2.832, 11.522], [2.257, 5.594, 10.661], [8.426, 7.992, 5.489], [2.886, 2.362, 11.21], [3.252, 7.626, 18.08], [3.906, 7.888, 7.895], [3.404, 6.67, 10.979], [9.047, 0.356, 5.361], [1.273, 0.52, 8.371], [5.052, 3.951, 6.515], [8.095, 9.594, 5.863], [8.754, 8.41, 8.427], [6.315, 4.039, 10.839], [3.757, 8.245, 10.896], [3.087, 2.795, 9.565], [2.573, 0.771, 5.831], [4.541, 2.48, 6.966], [5.128, 10.182, 5.996], [2.537, 9.136, 11.514], [1.253, 2.298, 11.656], [8.7, 9.215, 11.584], [10.329, 8.912, 11.717], [7.0, 5.171, 9.882], [5.149, 8.478, 11.688], [1.241, 4.567, 13.582], [2.877, 4.388, 9.729], [1.728, 5.141, 12.147], [2.347, 10.496, 7.267], [6.192, 1.715, 12.101], [4.578, 6.407, 7.746], [9.36, 3.563, 9.97], [0.25, 3.221, 10.779], [6.502, 6.632, 10.339], [8.293, 2.412, 10.385], [7.896, 7.128, 7.914], [5.435, 1.147, 6.678], [3.135, 2.264, 6.17], [9.962, 4.317, 6.958], [8.36, 0.069, 12.407], [4.354, 2.448, 8.572], [2.32, 7.533, 7.656], [6.473, 6.124, 5.988], [8.878, 5.3, 6.235], [1.109, 0.936, 5.15], [4.012, 8.6, 9.34], [0.96, 6.769, 8.131], [9.624, 3.639, 8.405], [4.681, 8.892, 6.881], [5.628, 5.337, 7.138], [1.841, 1.935, 8.972], [3.78, 10.468, 5.072], [0.924, 0.749, 11.826], [1.094, 2.88, 13.204], [1.016, 9.985, 9.562], [5.756, 5.531, 20.918], [7.011, 2.029, 22.499], [7.772, 1.393, 13.938], [5.673, 2.157, 18.693], [8.48, 5.533, 21.104], [5.757, 2.029, 20.917], [5.719, 0.28, 22.874], [2.735, 4.48, 16.945], [5.718, 7.286, 22.873], [3.697, 1.684, 14.673], [10.274, 5.166, 13.993], [9.796, 7.356, 19.156], [0.464, 3.781, 22.865], [9.596, 7.281, 21.392], [6.998, 7.077, 18.87], [1.219, 5.694, 16.973], [6.905, 3.893, 18.615], [0.934, 2.118, 18.777], [8.842, 0.179, 17.264], [7.013, 9.028, 22.499], [10.107, 1.946, 17.258], [3.232, 2.032, 21.113], [5.76, 9.026, 20.916], [9.594, 3.781, 21.391], [0.465, 0.28, 22.866], [7.436, 9.199, 17.546], [8.481, 9.03, 21.105], [4.497, 3.763, 19.237], [3.767, 6.191, 17.441], [4.344, 7.284, 21.403], [0.628, 7.326, 14.549], [8.161, 7.279, 22.922], [2.906, 3.781, 22.925], [1.953, 7.291, 19.137], [5.718, 3.783, 22.874], [1.883, 0.306, 18.816], [8.159, 3.781, 22.918], [1.756, 9.03, 22.499], [9.886, 3.633, 19.271], [0.464, 7.281, 22.866], [1.853, 3.99, 18.784], [9.975, 8.865, 17.088], [5.589, 5.5, 18.609], [5.978, 1.466, 14.778], [8.563, 3.389, 17.539], [0.507, 5.525, 20.909], [4.504, 7.322, 19.358], [1.758, 5.529, 22.498], [7.013, 5.531, 22.499], [2.159, 8.675, 17.235], [4.895, 0.292, 19.243], [6.285, 4.915, 14.651], [9.594, 0.282, 21.393], [3.229, 9.034, 21.113], [2.905, 0.282, 22.928], [3.23, 5.533, 21.112], [0.504, 2.029, 20.911], [8.161, 0.28, 22.92], [4.345, 0.282, 21.404], [9.81, 0.127, 19.2], [8.46, 7.226, 17.387], [0.726, 9.028, 18.8], [5.936, 8.87, 18.842], [4.346, 3.784, 21.402], [1.34, 0.1, 15.218], [1.751, 1.897, 15.14], [7.487, 1.535, 18.0], [0.506, 9.026, 20.911], [8.477, 2.03, 21.105], [1.758, 2.031, 22.497], [2.904, 7.281, 22.926], [0.424, 5.533, 18.773], [4.744, 1.379, 16.865], [8.708, 0.391, 15.308], [4.587, 2.361, 12.958], [7.753, 8.033, 12.214], [4.845, 1.527, 15.51], [8.915, 6.571, 15.323], [4.569, 4.251, 13.114], [2.137, 4.253, 14.898], [5.889, 5.007, 15.971], [0.945, 8.794, 15.671], [10.135, 6.49, 14.692], [8.3, 4.68, 14.407], [9.165, 5.36, 17.651], [4.456, 8.776, 17.531], [2.22, 2.388, 16.962], [3.441, 0.004, 17.649], [5.899, 6.264, 12.861], [5.481, 5.108, 13.479]]}, "structure_after_r2SCAN": {"cell_angstrom": [10.5, 10.5, 28.0], "elements": "O O Si O O O O O O O Si O O O Si Si O O Si Si O O Si Si O O Si O Si Si O Si Si Si Si Si O Si Si O Si O Si O O O O O Si O O O O O O Si O O O O O O O Si O O Si O O O O O O Hf Hf Hf O O O Hf O O O O O Hf O O O Hf Hf Hf O O O Hf O O O O O Hf O O O O O O O Hf O O O O Hf O Hf O O Hf Hf O O O Hf O O O O O Hf O Hf Hf Hf Hf O Hf O O O Hf O Hf O O Mg O B O O O B Mg B Mg O O O Mg O B", "tags": "101000101101001011110110100000111000111111111010111100001000001000010111221122212111221111121222212112122121221211111212211122222221111211122221111111111111111111", "positions_angstrom": [[8.459, 8.921, 9.914], [10.096, 2.97, 5.996], [1.053, 9.632, 11.12], [10.276, 7.886, 8.119], [8.275, 9.634, 7.476], [0.673, 5.413, 7.237], [8.572, 4.905, 10.283], [6.567, 9.819, 5.331], [1.135, 6.274, 9.701], [8.284, 2.78, 15.205], [7.968, 6.648, 6.345], [5.028, 3.731, 16.216], [10.433, 0.871, 7.54], [6.603, 4.826, 8.337], [6.316, 7.301, 11.802], [10.237, 1.318, 5.986], [6.661, 5.409, 16.399], [8.019, 3.012, 12.596], [7.059, 2.663, 11.293], [2.254, 5.53, 10.625], [8.426, 7.992, 5.489], [2.844, 2.28, 11.146], [3.331, 7.161, 17.677], [3.906, 7.888, 7.895], [3.419, 6.581, 10.956], [9.047, 0.356, 5.361], [1.273, 0.52, 8.371], [5.052, 3.951, 6.515], [8.095, 9.594, 5.863], [8.754, 8.41, 8.427], [6.242, 3.977, 10.76], [3.75, 8.158, 10.887], [3.076, 2.768, 9.54], [2.573, 0.771, 5.831], [4.541, 2.48, 6.966], [5.128, 10.182, 5.996], [2.493, 8.996, 11.486], [1.207, 2.149, 11.56], [8.68, 9.126, 11.532], [10.3, 8.783, 11.655], [6.979, 5.127, 9.886], [5.12, 8.411, 11.706], [1.315, 4.321, 13.485], [2.848, 4.35, 9.661], [1.713, 4.956, 12.05], [2.347, 10.496, 7.267], [6.029, 1.584, 11.821], [4.578, 6.407, 7.746], [9.279, 3.459, 9.933], [0.14, 3.035, 10.737], [6.498, 6.591, 10.346], [8.15, 2.313, 10.114], [7.896, 7.128, 7.914], [5.435, 1.147, 6.678], [3.135, 2.264, 6.17], [9.962, 4.317, 6.958], [8.349, 0.04, 12.19], [4.354, 2.448, 8.572], [2.32, 7.533, 7.656], [6.473, 6.124, 5.988], [8.878, 5.3, 6.235], [1.109, 0.936, 5.15], [4.023, 8.571, 9.349], [0.96, 6.769, 8.131], [9.624, 3.639, 8.405], [4.681, 8.892, 6.881], [5.628, 5.337, 7.138], [1.821, 1.937, 8.935], [3.78, 10.468, 5.072], [0.921, 0.604, 11.779], [1.059, 2.667, 13.109], [1.025, 9.934, 9.518], [5.818, 5.062, 20.505], [7.072, 1.56, 22.087], [7.689, 1.25, 13.746], [5.733, 1.702, 18.268], [8.541, 5.064, 20.692], [5.818, 1.561, 20.505], [5.78, -0.188, 22.462], [2.877, 3.978, 16.735], [5.779, 6.817, 22.461], [3.541, 1.424, 14.423], [10.281, 4.768, 13.863], [9.862, 6.9, 18.747], [0.526, 3.313, 22.453], [9.657, 6.813, 20.98], [7.063, 6.634, 18.481], [1.365, 5.236, 16.69], [6.978, 3.437, 18.256], [0.978, 1.61, 18.391], [8.903, -0.277, 16.847], [7.075, 8.559, 22.087], [10.249, 1.533, 16.706], [3.293, 1.563, 20.701], [5.821, 8.558, 20.503], [9.655, 3.313, 20.979], [0.526, -0.188, 22.454], [7.518, 8.755, 17.174], [8.542, 8.562, 20.693], [4.527, 3.312, 18.793], [3.89, 5.732, 17.057], [4.405, 6.815, 20.991], [0.712, 6.881, 14.204], [8.222, 6.811, 22.51], [2.967, 3.313, 22.513], [2.05, 6.858, 18.763], [5.779, 3.315, 22.462], [1.965, -0.191, 18.441], [8.22, 3.313, 22.505], [1.818, 8.562, 22.087], [9.906, 3.12, 18.84], [0.525, 6.812, 22.454], [1.873, 3.508, 18.508], [10.057, 8.438, 16.695], [5.678, 5.052, 18.242], [5.839, 1.299, 14.434], [8.618, 2.957, 17.172], [0.569, 5.057, 20.497], [4.584, 6.875, 18.956], [1.819, 5.06, 22.085], [7.074, 5.063, 22.086], [2.238, 8.199, 16.833], [4.979, -0.176, 18.832], [6.293, 4.471, 14.28], [9.656, -0.186, 20.981], [3.29, 8.565, 20.701], [2.966, -0.187, 22.516], [3.291, 5.064, 20.699], [0.565, 1.561, 20.499], [8.222, -0.189, 22.508], [4.407, -0.186, 20.992], [9.916, -0.244, 18.764], [8.524, 6.804, 17.023], [0.816, 8.565, 18.399], [5.989, 8.43, 18.437], [4.407, 3.315, 20.99], [1.359, -0.313, 14.915], [1.524, 1.511, 14.981], [7.567, 1.101, 17.592], [0.568, 8.558, 20.499], [8.539, 1.562, 20.693], [1.82, 1.562, 22.085], [2.965, 6.813, 22.514], [0.472, 5.054, 18.387], [4.742, 0.942, 16.517], [8.628, 0.036, 14.952], [4.477, 2.256, 12.796], [7.724, 7.982, 12.217], [4.708, 1.233, 15.175], [8.923, 6.308, 14.966], [4.435, 4.189, 12.825], [2.262, 3.944, 14.723], [5.96, 4.527, 15.619], [1.043, 8.361, 15.292], [10.16, 6.121, 14.395], [8.302, 4.384, 14.073], [9.243, 4.909, 17.217], [4.53, 8.309, 17.119], [2.314, 1.899, 16.726], [3.497, -0.466, 17.24], [5.852, 6.19, 12.849], [5.418, 4.937, 13.234]]}, "run_times": ["melt and quench of 2 cells with the learned potential PET-MAD, 64 runs (162 atoms): 2,674 to 4,575 s each on 4 vCPUs (AMD EPYC, Intel Xeon).", "r²SCAN relaxation, 128 runs (162 atoms): 99 to 1,332 s each on 16 vCPUs (AMD EPYC, Intel Xeon).", "HSE06 single point, 4 runs (162 atoms): 365 to 832 s each on 16 vCPUs (AMD EPYC, Intel Xeon)."]}